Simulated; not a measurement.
{"formula": "MgCoTeO6", "space_group": "P-31c", "property": "lattice thermal conductivity", "of": {"temperature_K": 300}, "method": {"name": "the phonons' Boltzmann equation with three-phonon, four-phonon and isotope scattering but none by spins, and wave-like tunnelling between branches, on forces from r²SCAN+U", "program": "The DFT code, phono3py 4.13 and FourPhonon 1.3, with our own scripts for the force constants", "known_error": "In our test of r²SCAN near 300 K on 44 crystals that are bonded in three dimensions, it lay typically 13% above single crystals' measured values and 50% above polycrystals', and one in ten was off by a factor of 2. None of those was a metal or a magnet, or held hydrogen."}, "notes": ["The crystal is taken as perfectly ordered, and any mixing of its elements on one kind of site, as in a solid solution, would usually lower the conductivity, and greatly if their masses differ widely.", "The conductivity is a mean over directions, for the perfect lattice as it is at 0 K, whether or not that survives to this temperature.", "The force constants were fitted to the forces in 40 randomly displaced supercells, with Born charges found by perturbation theory with PBEsol+U, on the crystal as relaxed in that, with a U of 3.32 eV on Co.", "The strongest bonds set the cubic forces' share, which says little of a loosely held atom.", "The carriers' medians are weighted by the heat that each mode carries, and that of the free path needn't be the product of the other two. These medians follow whichever modes still carry the heat, so more scattering can raise them.", "Branches are counted from the lowest at each wavevector.", "The phonons' mesh has 405 wavevectors, and a listed mode's share of the heat is that of all its equivalent wavevectors together. The modes nearest Γ also stand for the longer waves that the mesh misses, so their shares, and those of the lowest frequencies, depend on the mesh.", "Tunnelling between branches is in the conductivity, and is left out of the shares of the heat and of the medians.", "The heat capacity and the diffusivity too are the vibrations' alone.", "Wavevectors q are in the reciprocal axes of the conventional cell.", "The values leave out spin–orbit coupling.", "The remaining notes are on the crystal's structure and ground state.", "In our tests on oxides, the gap in r²SCAN with a U missed measured ones by 0.5 eV on average, and was about as often too wide as too narrow.", "r²SCAN+U can choose the wrong magnetic order, or give one to a crystal that really has none."], "structure": {"cell": {"a": 4.929, "c": 9.02}, "sites": [["Mg", "2b", 0, 0, 0], ["Co", "2c", "1/3", "2/3", 0.25], ["Te", "2d", "2/3", "1/3", 0.25], ["O", "12i", 0.0084, 0.3584, 0.1358]], "relaxed_in": "r²SCAN+U (U = 2.3 eV on Co)", "starting_structure": "a calculated one from the Alexandria database"}, "values": {"conductivity_W_per_m_K": 8.0, "conductivity_by_axis_W_per_m_K": {"a": 9.5, "b": 9.5, "c": 5.0}, "isotopically_pure_conductivity_W_per_m_K": 8.1, "conductivity_in_100_nm_grains_W_per_m_K": 5.4, "conductivity_by_axis_within_one_100_nm_grain_W_per_m_K": {"a": 6.5, "b": 6.5, "c": 3.2}, "frequency_below_which_heat_is_carried_in_100_nm_grains_cm-1": {"50%": 105, "90%": 258}, "percent_of_heat_by_the_lowest_three_branches_in_100_nm_grains": 47, "lattice_thermal_diffusivity_mm2_per_s": 2.9, "isochoric_heat_capacity_MJ_per_m3_K": 2.79, "heat_carriers": {"median_free_path_nm": 32, "median_speed_km_per_s": 3.5, "median_lifetime_ps": 8.0, "percent_of_heat_capacity_that_carries_half_the_heat": 0.97}, "frequency_below_which_heat_is_carried_cm-1": {"50%": 86, "90%": 185}, "percent_of_heat_by_frequency_cm-1": {"0 to 50": 19, "50 to 100": 39, "100 to 150": 21, "150 to 200": 12, "200 to 250": 1, "250 to 300": 2, "over 300": 5}, "percent_of_heat_by_branch": {"1": 17, "2": 21, "3": 20, "4": 7, "5": 15, "6": 8, "7 to 54": 11}, "modes_that_carry_the_most_heat": [{"branch": 3, "at": "q = (1/9, 0, 0)", "equivalent_wavevectors": 6, "frequency_cm-1": 66, "speed_km_per_s": 7.4, "lifetime_ps": 22, "percent_of_heat": 9.4}, {"branch": 2, "at": "q = (1/9, 0, 0)", "equivalent_wavevectors": 6, "frequency_cm-1": 36, "speed_km_per_s": 4.0, "lifetime_ps": 47, "percent_of_heat": 6.0}, {"branch": 1, "at": "q = (1/9, 0, 1/5)", "equivalent_wavevectors": 12, "frequency_cm-1": 42, "speed_km_per_s": 3.5, "lifetime_ps": 32, "percent_of_heat": 5.2}, {"branch": 3, "at": "q = (1/9, 0, 1/5)", "equivalent_wavevectors": 12, "frequency_cm-1": 75, "speed_km_per_s": 6.5, "lifetime_ps": 8.9, "percent_of_heat": 4.9}, {"branch": 3, "at": "q = (0, 0, 1/5)", "equivalent_wavevectors": 2, "frequency_cm-1": 41, "speed_km_per_s": 5.5, "lifetime_ps": 49, "percent_of_heat": 3.5}, {"branch": 2, "at": "q = (1/9, 0, 2/5)", "equivalent_wavevectors": 12, "frequency_cm-1": 62, "speed_km_per_s": 3.4, "lifetime_ps": 24, "percent_of_heat": 2.9}, {"branch": 2, "at": "q = (1/9, 0, 1/5)", "equivalent_wavevectors": 12, "frequency_cm-1": 43, "speed_km_per_s": 3.7, "lifetime_ps": 15, "percent_of_heat": 2.6}, {"branch": 4, "at": "q = (1/9, 1/9, 0)", "equivalent_wavevectors": 6, "frequency_cm-1": 111, "speed_km_per_s": 6.7, "lifetime_ps": 8.9, "percent_of_heat": 2.3}], "heat_capacity_weighted_anharmonic_linewidth_percent_of_frequency": 1.6, "cubic_forces_at_classical_thermal_displacements_percent_of_harmonic": 14, "four_phonon_percent_of_heat_carrying_phonons_scattering": 2, "tunnelling_percent_of_conductivity": 4}, "ground_state": {"method": "r²SCAN+U", "program": "dft", "energy_above_hull_meV_per_atom": 46, "magnetic_order": "antiferromagnetic"}, "notes_on_the_results": {"notes": ["The forces are those of the antiferromagnetic state that was calculated, at 0 K. Its spins or orbitals then have less symmetry than the crystal, so the fit averages the force constants over their domains, and misses the harmonic forces by 3.4%. Heat that the spins carry is left out, and so is their scattering of phonons. That scattering would lower the lattice's part, above all where the spins are disordered. In our test at 300 K, MnF₂, MnO and MnTe, and NiO and Fe₂O₃ with a U, came out at 0.7 to 1.4 times their measured conductivities, but Cr₂O₃ at 3.4 times.", "The conductivity would be 2% higher without four-phonon scattering, and unchanged in the relaxation-time approximation.", "Our own correction for the longest sound waves, which phono3py's mesh samples poorly, gives 14% of the conductivity.", "The grains' walls are taken to scatter every phonon. The conductivity in grains includes 0.31 W/(m K) of tunnelling, which was calculated again with the walls' scattering added to the modes' widths. The values by axis within one grain include tunnelling.", "Tunnelling isn't calculated again for the mean values without four-phonon scattering and with one isotope of each element, but is held at 0.31 W/(m K).", "By the fitted force constants, the lowest optical mode at Γ is 87 cm⁻¹, moving the atoms mostly perpendicular to c, with 50% of its kinetic energy on Te, 31% on O and 20% on Co; and the lowest mode of the waves that double the cell, at A, is 59 cm⁻¹, moving the atoms mostly perpendicular to c, with 45% of its kinetic energy on Te, 31% on O and 19% on Co. A mode can be low because its atoms are heavy, so these shares needn't show which atom is held most loosely.", "A separate calculation of its harmonic spectrum, by frozen waves, found no imaginary mode at its own wavevectors."]}, "run_times": {"this_property": ["Drawing of randomly displaced supercells: 3 s on 4 vCPUs (AMD EPYC).", "r²SCAN+U single point, 44 runs (spin-polarised): from 77 s (108 atoms, 8 k-points) to 8.2 min (180 atoms, 9 k-points) on 16 vCPUs, summing to 2.3 h.", "PBEsol+U single point, 2 runs (36 atoms, 24 k-points, spin-polarised): 20 to 27 s each on 4 vCPUs (AMD EPYC).", "PBEsol+U single point, 2 runs (36 atoms, spin-polarised): 28 s (96 k-points) and 32 s (128 k-points) on 16 vCPUs (AMD EPYC).", "PBEsol+U search for the lowest filling of the orbitals (36 atoms, 12 k-points, spin-polarised, light settings): 2.6 min on 4 vCPUs (AMD EPYC).", "PBEsol+U relaxation (36 atoms, 54 k-points, spin-polarised, 6 steps): 26 s on 16 vCPUs (AMD EPYC).", "PBEsol+U single point with band energies, 2 runs (36 atoms, 96 k-points, spin-polarised): 31 s (bands at 24 k-points) and 46 s (bands at 118 k-points) on 16 vCPUs (AMD EPYC).", "PBEsol+U DFPT permittivity and Born charges with their ground state (36 atoms, 96 k-points, further k-points of its own for the field's response, spin-polarised): 4.6 min on 16 vCPUs (AMD EPYC).", "phono3py and FourPhonon, phonon Boltzmann transport with three-phonon scattering and randomly sampled four-phonon processes, after a fit of force constants to given forces (18 atoms, 405 three-phonon q-points): 3.0 min on 16 vCPUs (Intel Xeon).", "Together these used 40 vCPU-hours."]}}